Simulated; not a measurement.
{"formula": "Rb2KTlBr4", "space_group": "P2/m", "property": "spin–orbit splittings at the band edges", "method": {"name": "r²SCAN with spin–orbit coupling", "program": "dft", "known_error": "In our tests on 11 semiconductors with no atom heavier than tellurium, r²SCAN's split-off energies were typically 5% under the measured ones (in Carrier and Wei, arXiv:cond-mat/0403409), while its gaps are usually too narrow, and its spin splittings have had only one test against measurement (Sakano et al., arXiv:1205.3005)."}, "notes": ["The bands, and so the gap, were made self-consistent with spin–orbit coupling, with no atom moved.", "The crystal has an inversion, which with time reversal keeps every level twofold, so no band's spins are split.", "Coordinates of k are in the reciprocal axes of the conventional cell.", "The remaining notes are on the crystal's structure and ground state.", "Without spin–orbit coupling, the gap in r²SCAN+rVV10 of a halide of Tl or Pb is typically about 10% too narrow.", "With spin–orbit coupling a gap in r²SCAN+rVV10 is usually too narrow, so it needn't be nearer the real one than the gap without."], "structure": {"cell": {"a": 8.201, "b": 4.742, "c": 8.236, "beta": 109.42}, "sites": [["Rb", "1a", 0, 0, 0], ["Rb", "1f", 0, 0.5, 0.5], ["K", "1e", 0.5, 0.5, 0], ["Tl", "1g", 0.5, 0, 0.5], ["Br", "2m", 0.2613, 0, 0.7563], ["Br", "2n", 0.2591, 0.5, 0.25]], "relaxed_in": "r²SCAN+rVV10", "starting_structure": "a calculated one from the Alexandria database"}, "values": {"r²SCAN_gap_without_the_coupling_eV": 4.16, "r²SCAN_gap_with_the_coupling_eV": 3.89, "valence_top_at": "zone-boundary point k = (0, 0, 0.5)", "conduction_bottom_at": "zone-boundary point k = (0.5, 0, 0)", "valence_spin_splitting_meV": 0, "valence_spin_splitting_coefficient_α_eV_Å": 0, "conduction_spin_splitting_meV": 0, "conduction_spin_splitting_coefficient_α_eV_Å": 0}, "ground_state": {"method": "r²SCAN+rVV10", "program": "dft", "energy_above_hull_meV_per_atom": 13, "magnetic_order": "none"}, "notes_on_the_results": {"notes": ["Without the coupling, neither edge is a threefold level that lies clear of the other bands, so no split-off energy is given."]}, "run_times": {"this_property": ["r²SCAN single point, 2 runs (8 atoms): 9 s (32 k-points) and 15 s (120 k-points) on 4 vCPUs (Intel Xeon).", "r²SCAN single point with band energies (8 atoms, 32 k-points, bands at 90 k-points): 9 s on 16 vCPUs (Intel Xeon).", "r²SCAN single point with band energies, 2 runs (8 atoms, 32 k-points): 10 s (bands at 10 k-points) and 14 s (bands at 65 k-points) on 4 vCPUs (Intel Xeon).", "r²SCAN+SOC single point with band energies (8 atoms, 32 k-points, with a search for the band edges over many further k-points): 9 s on 16 vCPUs (Intel Xeon).", "Together these used 8.0 vCPU-minutes."]}}